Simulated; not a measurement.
{"material": "amorphous Ti₃₇Zr₂₇B₂₀Si₁₆", "nominal_atomic_percent": {"B": 20.0, "Si": 16.0, "Ti": 37.0, "Zr": 27.0}, "how_its_cells_were_made": "The learned potential PET-MAD-S 1.6 cooled 6 melts of about 100 atoms (starting temperature 3500 to 3800 K) at 95 to 100 K/ps, with its pressure corrected to DFT's, to 45% of their starting temperature, and then to 300 K in a few ps. VASP, in r²SCAN at one k-point, without spin, then relaxed each glass's atoms and volume at 0 K. So fast a quench leaves more disorder than a real glass has, and the composition may really crystallise or unmix.", "cell": "Number 3 of 6. One cell's values scatter about the glass's.", "atoms_in_the_cell": {"B": 20, "Si": 16, "Ti": 37, "Zr": 27}, "structure": {"method": "A learned potential's quench, relaxed in r²SCAN by VASP.", "cubic_cell_side_angstrom": 11.673, "positions_angstrom": {"B": [[9.59, 7.71, 1.45], [11.62, 6.74, 3.75], [9.21, 11.4, 7.88], [11.62, 8.17, 7.9], [10.04, 1.74, 10.8], [0.86, 9.61, 7.39], [4.83, 11.25, 8.14], [3.57, 8.58, 9.88], [6.68, 0.66, 5.35], [1.04, 0.09, 2.79], [2.51, 0.76, 3.31], [5.82, 7.37, 3.85], [4.44, 9.12, 11.19], [0.73, 5.07, 6.0], [8.79, 9.85, 8.54], [5.77, 1.48, 3.95], [4.05, 10.11, 0.83], [6.44, 7.77, 7.23], [0.64, 10.64, 10.98], [8.16, 5.08, 5.12]], "Si": [[5.95, 3.55, 8.19], [3.93, 3.46, 1.32], [1.06, 2.88, 8.66], [2.94, 10.42, 7.15], [10.97, 3.25, 6.37], [11.33, 7.63, 9.9], [6.98, 0.99, 0.58], [0.7, 9.75, 2.42], [6.38, 7.51, 11.6], [9.35, 5.42, 9.75], [4.62, 7.07, 7.99], [3.22, 1.45, 11.16], [8.54, 10.07, 4.31], [4.38, 3.39, 6.29], [1.37, 6.07, 10.59], [11.07, 4.15, 1.98]], "Ti": [[5.2, 0.01, 10.49], [2.5, 5.65, 1.34], [2.06, 11.31, 0.79], [9.25, 3.38, 4.16], [8.13, 2.97, 10.34], [4.11, 5.65, 3.64], [2.89, 5.85, 6.11], [1.91, 3.15, 6.18], [11.1, 0.23, 0.88], [9.06, 1.09, 5.93], [3.21, 10.13, 2.91], [11.07, 10.09, 9.19], [6.74, 2.91, 5.32], [6.87, 5.42, 3.37], [10.11, 1.83, 8.6], [11.06, 3.75, 10.91], [6.41, 3.0, 2.21], [0.62, 1.12, 10.37], [0.73, 7.42, 5.85], [2.19, 7.88, 8.41], [6.32, 10.03, 0.61], [10.98, 9.2, 0.37], [11.56, 6.64, 1.35], [10.42, 8.46, 3.47], [7.51, 7.77, 2.23], [1.12, 4.91, 3.86], [4.57, 7.77, 1.88], [10.53, 11.41, 3.55], [2.0, 7.57, 3.31], [9.53, 5.94, 3.11], [5.55, 5.3, 0.95], [3.77, 2.85, 3.83], [5.3, 3.01, 10.78], [2.36, 3.75, 10.79], [7.77, 0.81, 3.33], [7.75, 7.64, 5.07], [10.26, 5.89, 5.55]], "Zr": [[4.08, 6.5, 10.68], [6.85, 1.05, 7.91], [8.76, 8.26, 10.74], [4.27, 0.35, 5.42], [0.05, 5.41, 8.2], [3.58, 1.64, 8.45], [2.61, 10.64, 9.7], [10.32, 9.72, 6.33], [2.09, 8.49, 0.22], [8.62, 11.49, 10.39], [8.77, 10.34, 1.58], [4.33, 8.43, 5.57], [3.31, 4.73, 8.43], [8.99, 7.47, 7.83], [4.6, 0.76, 1.89], [6.01, 9.98, 3.58], [9.28, 2.26, 1.31], [1.5, 2.38, 1.54], [5.98, 9.12, 9.24], [8.6, 4.04, 7.36], [0.57, 0.51, 7.23], [7.15, 10.15, 6.62], [6.7, 5.86, 9.41], [5.99, 5.62, 6.16], [1.36, 10.47, 4.96], [8.49, 5.31, 0.64], [0.3, 1.92, 4.17]]}}, "density": {"method": "The volume that VASP's r²SCAN gave after the learned potential's quench.", "known_error": "Against 31 measured amorphous metals it was 3% high on average, and its root-mean-square error in a change was 9%.", "g_per_cm3": 5.12}, "resistivity": {"method": "Calculated by the Kubo–Greenwood formula, in r²SCAN without spin, by our plane-wave PAW DFT code, at 500 eV on a shifted 3×3×3 mesh. The formula's delta function is broadened to a half-width of 0.1 eV at 1/e of its height. The conductivity is averaged over the axes. The structure is VASP's relaxed one, with no thermal motion, so the temperature enters only by the Fermi function. Spin–orbit coupling, localisation beyond the cell, and a real sample's impurities, voids and surfaces are left out.", "known_error": "It narrowly missed our bar on 93 measured amorphous metals with under 40% of Mn, Fe and Co. It was about 10% low on average, and the root-mean-square error of the logarithm was 26% (32% among films), against 53% for one constant. By a split made afterwards, the 71 that are based on transition metals give 21% against 28%, with 83% of clearly different pairs in the right order, where our bar is 85%. All ten that measure over 300 µΩ cm came out at 0.4 to 0.7 of that. Only one of the 93 held nitrogen, and none was a boride or phosphide of an early transition metal.", "at_300_k_microohm_cm": 207.0, "at_other_broadenings_microohm_cm": {"0.05 eV": 209.0, "0.2 eV": 204.0, "0.4 eV": 197.0}, "notes_on_the_results": {"cautions": ["The ten checked alloys that were calculated at over 200 µΩ cm came out at 0.5 to 1.4 of their measured values, and mostly too low."]}}, "density_of_states": {"method": "Our sums over the same levels, in r²SCAN without spin, by our plane-wave PAW DFT code, each broadened by exp(−x²/s²) with s = 0.15 eV, and counting both spins.", "known_error": "It wasn't checked against measurements. A measured Sommerfeld coefficient is larger than the bare one, by the electrons' coupling to vibrations and spins.", "at_the_fermi_level_per_ev_and_atom": 0.79}, "run_times": ["r²SCAN ground state and Kubo–Greenwood sums in our DFT code (100 atoms): 176 s on 16 vCPUs (AMD EPYC)."]}